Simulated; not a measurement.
{"formula": "InAlSe2", "space_group": "I4/mcm", "property": "lattice thermal conductivity", "of": {"temperature_K": 600}, "method": {"name": "the phonons' Boltzmann equation with three-phonon, four-phonon and isotope scattering but none by electrons, and wave-like tunnelling between branches, on forces from r²SCAN+rVV10", "program": "Our DFT code, phono3py 4.13 and FourPhonon 1.3, with our own scripts for the force constants", "known_error": "In our test on six metals, against the lattice's part in published calculations that have the electrons' scattering, three came within 15% and three were about 2 to 4 times too high, and four carbides and nitrides that we checked for their high values were 4 to 9 times too high."}, "notes": ["The crystal is taken as perfectly ordered, and any mixing of its elements on one kind of site, as in a solid solution, would usually lower the conductivity, and greatly if their masses differ widely.", "The conductivity is a mean over directions, for the perfect lattice as it is at 0 K, whether or not that survives to this temperature.", "The force constants were fitted to the forces in 90 randomly displaced supercells, without the long-range forces of Born charges, which need a gap.", "The strongest bonds set the cubic forces' share, which says little of a loosely held atom.", "The carriers' medians are weighted by the heat that each mode carries, and that of the free path needn't be the product of the other two. These medians follow whichever modes still carry the heat, so more scattering can raise them.", "The carriers' speed along a direction is only its part that way, and the figures that name no direction are of the mean.", "Branches are counted from the lowest at each wavevector.", "The phonons' mesh has 1,078 wavevectors, and a listed mode's share of the heat is that of all its equivalent wavevectors together. The modes nearest Γ also stand for the longer waves that the mesh misses, so their shares, and those of the lowest frequencies, depend on the mesh. The four-phonon rates are sampled at random, so the lifetime and share of a mode that is scattered mostly that way can be far off.", "Tunnelling between branches is in the conductivity, and is left out of the shares of the heat and of the medians.", "The heat capacity and the diffusivity too are the vibrations' alone.", "The supercells' electrons are smeared by 0.2 eV, which weakens any anomaly that comes from the Fermi surface.", "Wavevectors q are in the reciprocal axes of the conventional cell."], "caution": "Some of these results are doubtful; see the notes after them.", "values": {"conductivity_W_per_m_K": 1.3, "conductivity_by_axis_W_per_m_K": {"a": 0.5, "b": 0.5, "c": 2.9}, "isotopically_pure_conductivity_W_per_m_K": 1.3, "conductivity_in_100_nm_grains_W_per_m_K": 1.2, "conductivity_by_axis_within_one_100_nm_grain_W_per_m_K": {"a": 0.42, "b": 0.42, "c": 2.7}, "frequency_below_which_heat_is_carried_in_100_nm_grains_cm-1": {"50%": 78, "90%": 205}, "percent_of_heat_by_the_lowest_three_branches_in_100_nm_grains": 37, "lattice_thermal_diffusivity_mm2_per_s": 0.81, "isochoric_heat_capacity_MJ_per_m3_K": 1.62, "heat_carriers": {"median_free_path_nm": 3.9, "median_speed_km_per_s": 2.3, "median_lifetime_ps": 1.6, "percent_of_heat_capacity_that_carries_half_the_heat": 4.6}, "heat_carriers_along_the_best_direction": {"median_speed_km_per_s": 2.3, "median_lifetime_ps": 1.5, "percent_of_heat_capacity_that_carries_half_the_heat": 4.3}, "heat_carriers_along_the_worst_direction": {"median_speed_km_per_s": 1.2, "median_lifetime_ps": 3.8, "percent_of_heat_capacity_that_carries_half_the_heat": 0.37}, "frequency_below_which_heat_is_carried_cm-1": {"50%": 65, "90%": 185}, "percent_of_heat_by_frequency_cm-1": {"0 to 50": 42, "50 to 100": 20, "100 to 150": 21, "150 to 200": 7, "200 to 250": 0, "250 to 300": 0, "300 to 350": 0, "350 to 400": 6, "over 400": 3}, "percent_of_heat_by_branch": {"1": 14, "2": 18, "3": 10, "4": 6, "5": 4, "6": 2, "7 to 24": 46}, "modes_that_carry_the_most_heat": [{"branch": 2, "at": "q = (1/7, 0, 0)", "equivalent_wavevectors": 4, "frequency_cm-1": 13, "speed_km_per_s": 2.0, "lifetime_ps": 62, "percent_of_heat": 3.4}, {"branch": 3, "at": "q = (1/7, 0, 1/11)", "equivalent_wavevectors": 8, "frequency_cm-1": 28, "speed_km_per_s": 3.4, "lifetime_ps": 11, "percent_of_heat": 2.7}, {"branch": 1, "at": "q = (0, 0, 1/11)", "equivalent_wavevectors": 2, "frequency_cm-1": 12, "speed_km_per_s": 2.3, "lifetime_ps": 59, "percent_of_heat": 1.7}, {"branch": 2, "at": "q = (0, 0, 1/11)", "equivalent_wavevectors": 2, "frequency_cm-1": 12, "speed_km_per_s": 2.3, "lifetime_ps": 59, "percent_of_heat": 1.7}, {"branch": 2, "at": "q = (2/7, 1/7, 1/11)", "equivalent_wavevectors": 16, "frequency_cm-1": 31, "speed_km_per_s": 2.5, "lifetime_ps": 6.0, "percent_of_heat": 1.2}, {"branch": 3, "at": "q = (1/7, 0, 0)", "equivalent_wavevectors": 4, "frequency_cm-1": 21, "speed_km_per_s": 3.5, "lifetime_ps": 7.2, "percent_of_heat": 1.1}, {"branch": 2, "at": "q = (1/7, 1/7, 0)", "equivalent_wavevectors": 4, "frequency_cm-1": 18, "speed_km_per_s": 1.7, "lifetime_ps": 34, "percent_of_heat": 1.1}, {"branch": 3, "at": "q = (0, 0, 1/11)", "equivalent_wavevectors": 2, "frequency_cm-1": 23, "speed_km_per_s": 4.4, "lifetime_ps": 9.4, "percent_of_heat": 1.0}], "heat_capacity_weighted_anharmonic_linewidth_percent_of_frequency": 7.7, "that_linewidth_without_four_phonon_scattering_percent": 4.7, "cubic_forces_at_classical_thermal_displacements_percent_of_harmonic": 26, "four_phonon_percent_of_heat_carrying_phonons_scattering": 32, "tunnelling_percent_of_conductivity": 13}, "structure": {"cell": {"a": 8.172, "c": 6.008}, "sites": [["In", "4c", 0, 0, 0], ["Al", "4b", 0, 0.5, 0.25], ["Se", "8h", 0.1608, 0.6608, 0]], "relaxed_in": "r²SCAN+rVV10", "starting_structure": "a calculated one from the Open Quantum Materials Database"}, "ground_state": {"method": "r²SCAN+rVV10", "program": "our DFT code", "energy_above_hull_meV_per_atom": 0, "magnetic_order": "none"}, "repeats": [{"of": "the phonons' Boltzmann equation", "report": ["Lattice thermal conductivity at 600 K: 1.29 W/(m K), as a mean over directions. phono3py solved the phonons' Boltzmann equation with three-phonon and isotope scattering, and FourPhonon's rates of four-phonon scattering. The force constants were fitted to the forces of VASP's r²SCAN+rVV10 in 90 randomly displaced supercells, without the long-range forces of Born charges, which need a gap. VASP repeated the displaced supercells, on our DFT code's structure, and its restoring forces differ by 0.4%. The whole fit was made again, to its forces alone.", "It is 0.48 in the plane of a and b, and 2.92 along c.", "In r²SCAN+rVV10 the crystal has no gap, or one of under 0.1 eV. Heat that electrons carry, which is most of a good metal's, is left out, and so is their scattering of phonons. In our test, InAs, InSb and black phosphorus, whose calculated gaps are under 0.1 eV, came within 13% of their measured conductivities. Cu, TiC and θ-TaN came within 15% of the lattice's part in published calculations that have that scattering, but W was 4 times as high. Al was about 2 to 3.5 times as high as published even without it. TiN, HfN, TaC and NbC, which were checked for their high values, were 4 to 9 times as high as published lattice parts.", "The heat capacity is 1.62 MJ/(m³ K). In displacements as large as classical thermal motion's, the cubic forces are 26% of the harmonic ones. The strongest bonds set that figure, which says little of a loosely held atom. Over all the modes, most of which carry little heat, the phonons' widths are on average 7.8% of their frequencies, and would be 4.6% without four-phonon scattering. Four-phonon collisions make 34% of the scattering of those that carry the heat.", "Half of the heat is carried by phonons below 65 cm⁻¹, and nine tenths below 185, in a spectrum that reaches 441 and whose widest gap runs from 216 to 305. Half is carried by free paths of over 3.8 nm, in modes that hold 4.6% of the heat capacity. Half is carried by phonons that are faster than 2.3 km/s, and half by those that live longer than 1.6 ps. These medians follow whichever modes still carry the heat, so more scattering can raise them. Those figures are of the mean over directions. In the worst one, half of the heat is carried by modes that hold 0.43% of the heat capacity, and the carriers' velocities have a median component that way of 1.2 km/s, and their lifetimes a median of 3.7 ps. In the best, those are 4.3%, 2.3 km/s and 1.5 ps.", "It would be 65% higher without four-phonon scattering, the same with one isotope of each element, and 5% lower by relaxation times, which treat every collision as resisting the flow. Tunnelling between modes gives 13% of it, or 0.17 W/(m K), which is left out of the shares of the heat above. Our own correction for the longest sound waves, which phono3py's mesh samples poorly, gives 6% of it. In grains of 100 nm, whose walls scatter every phonon, it is 1.17 W/(m K), or 91% as much. That includes 0.17 W/(m K) of tunnelling, which was calculated again with the walls' scattering added to the modes' widths. Tunnelling isn't calculated again for the mean values without four-phonon scattering and with one isotope of each element, but is held at 0.17 W/(m K).", "At 600 K its phonons are strongly damped. Heat then also shifts their frequencies, which is left out, and can change the value by a third or more.", "Any Born charges are our DFT code's, and the same programs solved the Boltzmann equation for both."], "run_times": {"this_calculation": ["phono3py and FourPhonon, phonon Boltzmann transport with three-phonon scattering and randomly sampled four-phonon processes, after a fit of force constants to given forces (8 atoms, 1,078 three-phonon q-points): 2.6 min on 16 vCPUs (AMD EPYC)."]}}], "notes_on_the_results": {"notes": ["In r²SCAN+rVV10 the crystal has no gap, or one of under 0.1 eV. Heat that electrons carry, which is most of a good metal's, is left out, and so is their scattering of phonons. In our test, InAs, InSb and black phosphorus, whose calculated gaps are under 0.1 eV, came within 13% of their measured conductivities. Cu, TiC and θ-TaN came within 15% of the lattice's part in published calculations that have that scattering, but W was 4 times as high. Al was about 2 to 3.5 times as high as published even without it. TiN, HfN, TaC and NbC, which were checked for their high values, were 4 to 9 times as high as published lattice parts.", "The conductivity would be 61% higher without four-phonon scattering, and 5% lower in the relaxation-time approximation.", "Our own correction for the longest sound waves, which phono3py's mesh samples poorly, gives 6% of the conductivity.", "The grains' walls are taken to scatter every phonon. The conductivity in grains includes 0.17 W/(m K) of tunnelling, which was calculated again with the walls' scattering added to the modes' widths. The values by axis within one grain include tunnelling.", "Tunnelling isn't calculated again for the mean values without four-phonon scattering and with one isotope of each element, but is held at 0.17 W/(m K).", "By the fitted force constants, the lowest optical mode at Γ is 36 cm⁻¹, moving the atoms mostly along c, with 62% of its kinetic energy on In and 32% on Se; and the lowest mode of the waves that double the cell, at q = (1/2, 1/2, 0), is 28 cm⁻¹, moving the atoms mostly along c, with 100% of its kinetic energy on In. Under 40 cm⁻¹ the fit can be off by tens of cm⁻¹, and can hide a weak instability. A mode can be low because its atoms are heavy, so these shares needn't show which atom is held most loosely.", "At 600 K its phonons are strongly damped. Heat then also shifts their frequencies, which is left out, and can change the value by a third or more.", "A separate calculation of its harmonic spectrum, by frozen waves, found no imaginary mode at its own wavevectors.", "The remaining notes are on the crystal's structure and ground state.", "An estimate puts this formula's other structure higher. It rests on a stored DFT result in our DFT code's r²SCAN, shifted by a fit to the scale of our DFT code's r²SCAN+rVV10. Only the shift depends on a structure that a learned potential relaxed."]}, "run_times": {"this_property": ["Our DFT code, r²SCAN+rVV10 single point, 94 runs: from 14 s (24 atoms, 24 k-points) to 77 s (40 atoms, 4×4×4 k-mesh) on 16 vCPUs, summing to 44 min.", "phono3py and FourPhonon, phonon Boltzmann transport with three-phonon scattering and randomly sampled four-phonon processes, after a fit of force constants to given forces (8 atoms, 1,078 three-phonon q-points): 2.5 min on 16 vCPUs (Intel Xeon)."]}}